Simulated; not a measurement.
{"formula": "Ba2Mg2MnF10", "space_group": "C2/m", "property": "infrared spectrum", "method": {"name": "r²SCAN+U (U = 1.7 eV on Mn), from the harmonic vibrations at Γ and the Born charges, with those charges from Berry phases, and with the electronic permittivity in HSE06", "program": "dft", "known_error": "In our tests of r²SCAN on 200 measured infrared and Raman lines of 41 crystals, half of the frequencies were within 1.6% and nine in ten within 7%, soft ones worst, but no intensity was compared with a measurement; none of those tests was on a magnet."}, "notes": ["In our tests HSE06's electronic permittivity was 5% below the measured one in MnO, and 7 to 25% below PBEsol+U's in four oxides.", "By symmetry, the optical modes are 24Ag + 18Bg, seen in Raman spectra alone; and 18Au + 27Bu, seen in infrared spectra alone.", "Only a few kinds of bond are examined in naming a mode's motion, so it may also stretch others.", "The lines are at their harmonic, transverse frequencies. Stability away from Γ wasn't calculated. Intensities are areas, averaged over directions and for a mole of the formula as it's written. A relative one has the largest as 100, and is null where symmetry forbids the line. Brackets give the direction of the field that is absorbed. Only the main shares of the kinetic energy are given.", "The remaining notes are on the crystal's structure and ground state.", "In our tests on five chlorides and bromides, the gap in r²SCAN with a U was up to 1.5 eV too narrow. We have tested no fluoride, whose gap may be several eV too narrow.", "r²SCAN+U can choose the wrong magnetic order, or give one to a crystal that really has none."], "caution": "Some of these results are doubtful; see the notes after them.", "structure": {"cell": {"a": 18.447, "b": 5.895, "c": 8.14, "beta": 111.19}, "sites": [["Ba", "4i", 0.1176, 0, 0.7242], ["Ba", "4i", 0.2141, 0, 0.3006], ["Mg", "4g", 0, 0.2442, 0], ["Mg", "4i", 0.3235, 0, 0.9909], ["Mn", "4i", 0.4245, 0, 0.556], ["F", "4e", 0.25, 0.25, 0], ["F", "4h", 0, 0.2617, 0.5], ["F", "4i", 0.0208, 0, 0.1757], ["F", "4i", 0.2692, 0, 0.7398], ["F", "4i", 0.363, 0, 0.2513], ["F", "4i", 0.4772, 0, 0.8289], ["F", "8j", 0.1091, 0.245, 0.0154], ["F", "8j", 0.1574, 0.2512, 0.4871]], "relaxed_in": "r²SCAN+U (U = 1.7 eV on Mn)", "starting_structure": "a calculated one from the Materials Project"}, "values": {"infrared_active_lines": 45, "strongest_line_cm-1": 502, "its_intensity_km_per_mol": 300, "total_intensity_km_per_mol": 3675, "highest_polar_longitudinal_frequency_cm-1": 570, "lines": [{"frequency_cm-1": 15, "symmetry": "Au (∥ b)", "relative_intensity": 5, "raman_active": false, "kinetic_energy": "F 73%, Ba 27%"}, {"frequency_cm-1": 59, "symmetry": "Ag", "relative_intensity": null, "raman_active": true, "kinetic_energy": "Ba 68%, F 29%"}, {"frequency_cm-1": 64, "symmetry": "Bu (⊥ b)", "relative_intensity": 19, "raman_active": false, "kinetic_energy": "F 71%, Ba 21%"}, {"frequency_cm-1": 71, "symmetry": "Bg", "relative_intensity": null, "raman_active": true, "kinetic_energy": "Ba 81%"}, {"frequency_cm-1": 74, "symmetry": "Bu (⊥ b)", "relative_intensity": 23, "raman_active": false, "kinetic_energy": "F 48%, Ba 42%"}, {"frequency_cm-1": 76, "symmetry": "Bg", "relative_intensity": null, "raman_active": true, "kinetic_energy": "Ba 78%"}, {"frequency_cm-1": 79, "symmetry": "Ag", "relative_intensity": null, "raman_active": true, "kinetic_energy": "Ba 88%"}, {"frequency_cm-1": 80, "symmetry": "Bu (⊥ b)", "relative_intensity": 9, "raman_active": false, "kinetic_energy": "Ba 57%, F 24%"}, {"frequency_cm-1": 83, "symmetry": "Au (∥ b)", "relative_intensity": 37, "raman_active": false, "kinetic_energy": "F 68%, Ba 27%"}, {"frequency_cm-1": 89, "symmetry": "Au (∥ b)", "relative_intensity": 12, "raman_active": false, "kinetic_energy": "Ba 48%, F 34%"}, {"frequency_cm-1": 97, "symmetry": "Bu (⊥ b)", "relative_intensity": 11, "raman_active": false, "kinetic_energy": "Ba 45%, Mn 23%, F 22%"}, {"frequency_cm-1": 98, "symmetry": "Ag", "relative_intensity": null, "raman_active": true, "kinetic_energy": "Ba 89%"}, {"frequency_cm-1": 98, "symmetry": "Au (∥ b)", "relative_intensity": 1, "raman_active": false, "kinetic_energy": "F 66%, Ba 18%, Mg 16%"}, {"frequency_cm-1": 108, "symmetry": "Bu (⊥ b)", "relative_intensity": 13, "raman_active": false, "kinetic_energy": "Ba 65%, F 19%"}, {"frequency_cm-1": 115, "symmetry": "Ag", "relative_intensity": null, "raman_active": true, "kinetic_energy": "F 57%, Ba 40%"}, {"frequency_cm-1": 123, "symmetry": "Bg", "relative_intensity": null, "raman_active": true, "kinetic_energy": "F 88%"}, {"frequency_cm-1": 125, "symmetry": "Ag", "relative_intensity": null, "raman_active": true, "kinetic_energy": "Ba 85%"}, {"frequency_cm-1": 132, "symmetry": "Bg", "relative_intensity": null, "raman_active": true, "kinetic_energy": "F 82%"}, {"frequency_cm-1": 133, "symmetry": "Bu (⊥ b)", "relative_intensity": 24, "raman_active": false, "kinetic_energy": "F 54%, Ba 33%"}, {"frequency_cm-1": 134, "symmetry": "Au (∥ b)", "relative_intensity": 47, "raman_active": false, "kinetic_energy": "F 61%, Ba 20%, Mn 17%"}, {"frequency_cm-1": 147, "symmetry": "Bg", "relative_intensity": null, "raman_active": true, "kinetic_energy": "F 45%, Mn 32%, Ba 18%"}, {"frequency_cm-1": 148, "symmetry": "Bu (⊥ b)", "relative_intensity": 15, "raman_active": false, "kinetic_energy": "F 79%"}, {"frequency_cm-1": 151, "symmetry": "Au (∥ b)", "relative_intensity": 12, "raman_active": false, "kinetic_energy": "F 97%"}, {"frequency_cm-1": 157, "symmetry": "Ag", "relative_intensity": null, "raman_active": true, "kinetic_energy": "F 69%, Mn 16%"}, {"frequency_cm-1": 161, "symmetry": "Bu (⊥ b)", "relative_intensity": 29, "raman_active": false, "kinetic_energy": "F 61%, Mn 20%"}, {"frequency_cm-1": 162, "symmetry": "Au (∥ b)", "relative_intensity": 5, "raman_active": false, "kinetic_energy": "F 69%, Mn 18%"}, {"frequency_cm-1": 165, "symmetry": "Bg", "relative_intensity": null, "raman_active": true, "kinetic_energy": "F 85%"}, {"frequency_cm-1": 168, "symmetry": "Ag", "relative_intensity": null, "raman_active": true, "kinetic_energy": "F 46%, Mn 44%"}, {"frequency_cm-1": 175, "symmetry": "Ag", "relative_intensity": null, "raman_active": true, "kinetic_energy": "F 86%"}, {"frequency_cm-1": 182, "symmetry": "Bg", "relative_intensity": null, "raman_active": true, "kinetic_energy": "F 98%"}, {"frequency_cm-1": 182, "symmetry": "Bu (⊥ b)", "relative_intensity": 49, "raman_active": false, "kinetic_energy": "F 85%"}, {"frequency_cm-1": 184, "symmetry": "Ag", "relative_intensity": null, "raman_active": true, "kinetic_energy": "F 91%"}, {"frequency_cm-1": 193, "symmetry": "Ag", "relative_intensity": null, "raman_active": true, "kinetic_energy": "F 57%, Mn 40%"}, {"frequency_cm-1": 198, "symmetry": "Bg", "relative_intensity": null, "raman_active": true, "kinetic_energy": "F 83%"}, {"frequency_cm-1": 200, "symmetry": "Au (∥ b)", "relative_intensity": 0, "raman_active": false, "kinetic_energy": "F 99%"}, {"frequency_cm-1": 201, "symmetry": "Bu (⊥ b)", "relative_intensity": 18, "raman_active": false, "kinetic_energy": "F 73%, Mn 17%"}, {"frequency_cm-1": 203, "symmetry": "Bg", "relative_intensity": null, "raman_active": true, "kinetic_energy": "F 84%"}, {"frequency_cm-1": 209, "symmetry": "Bu (⊥ b)", "relative_intensity": 29, "raman_active": false, "kinetic_energy": "F 93%"}, {"frequency_cm-1": 212, "symmetry": "Au (∥ b)", "relative_intensity": 0, "raman_active": false, "kinetic_energy": "F 98%"}, {"frequency_cm-1": 217, "symmetry": "Bu (⊥ b)", "relative_intensity": 16, "raman_active": false, "kinetic_energy": "F 80%"}, {"frequency_cm-1": 219, "symmetry": "Ag", "relative_intensity": null, "raman_active": true, "kinetic_energy": "F 80%, Mg 17%"}, {"frequency_cm-1": 219, "symmetry": "Au (∥ b)", "relative_intensity": 2, "raman_active": false, "kinetic_energy": "F 88%"}, {"frequency_cm-1": 232, "symmetry": "Bg", "relative_intensity": null, "raman_active": true, "kinetic_energy": "F 66%, Mg 23%"}, {"frequency_cm-1": 234, "symmetry": "Bu (⊥ b)", "relative_intensity": 3, "raman_active": false, "kinetic_energy": "F 79%, Mg 17%"}, {"frequency_cm-1": 242, "symmetry": "Ag", "relative_intensity": null, "raman_active": true, "kinetic_energy": "F 74%, Mn 21%"}, {"frequency_cm-1": 249, "symmetry": "Ag", "relative_intensity": null, "raman_active": true, "kinetic_energy": "F 84%"}, {"frequency_cm-1": 256, "symmetry": "Bu (⊥ b)", "relative_intensity": 97, "raman_active": false, "kinetic_energy": "F 80%, Mg 15%"}, {"frequency_cm-1": 262, "symmetry": "Bg", "relative_intensity": null, "raman_active": true, "kinetic_energy": "F 63%, Mg 35%"}, {"frequency_cm-1": 264, "symmetry": "Au (∥ b)", "relative_intensity": 14, "raman_active": false, "kinetic_energy": "F 82%, Mn 17%", "motion": "stretches Mn–F"}, {"frequency_cm-1": 267, "symmetry": "Bg", "relative_intensity": null, "raman_active": true, "kinetic_energy": "F 71%, Mg 28%"}, {"frequency_cm-1": 273, "symmetry": "Bu (⊥ b)", "relative_intensity": 8, "raman_active": false, "kinetic_energy": "F 93%"}, {"frequency_cm-1": 274, "symmetry": "Bg", "relative_intensity": null, "raman_active": true, "kinetic_energy": "F 90%", "motion": "stretches Mn–F"}, {"frequency_cm-1": 274, "symmetry": "Au (∥ b)", "relative_intensity": 2, "raman_active": false, "kinetic_energy": "F 96%"}, {"frequency_cm-1": 280, "symmetry": "Bu (⊥ b)", "relative_intensity": 84, "raman_active": false, "kinetic_energy": "F 67%, Mg 31%"}, {"frequency_cm-1": 285, "symmetry": "Bg", "relative_intensity": null, "raman_active": true, "kinetic_energy": "F 98%", "motion": "stretches Mg–F"}, {"frequency_cm-1": 287, "symmetry": "Ag", "relative_intensity": null, "raman_active": true, "kinetic_energy": "F 88%"}, {"frequency_cm-1": 304, "symmetry": "Bu (⊥ b)", "relative_intensity": 1, "raman_active": false, "kinetic_energy": "F 94%"}, {"frequency_cm-1": 305, "symmetry": "Ag", "relative_intensity": null, "raman_active": true, "kinetic_energy": "F 86%"}, {"frequency_cm-1": 320, "symmetry": "Ag", "relative_intensity": null, "raman_active": true, "kinetic_energy": "F 73%, Mg 26%"}, {"frequency_cm-1": 326, "symmetry": "Bu (⊥ b)", "relative_intensity": 0, "raman_active": false, "kinetic_energy": "F 88%"}, {"frequency_cm-1": 332, "symmetry": "Bu (⊥ b)", "relative_intensity": 3, "raman_active": false, "kinetic_energy": "F 95%"}, {"frequency_cm-1": 333, "symmetry": "Au (∥ b)", "relative_intensity": 26, "raman_active": false, "kinetic_energy": "F 81%, Mg 18%", "motion": "stretches Mg–F"}, {"frequency_cm-1": 350, "symmetry": "Bu (⊥ b)", "relative_intensity": 23, "raman_active": false, "kinetic_energy": "F 81%", "motion": "stretches Mn–F"}, {"frequency_cm-1": 352, "symmetry": "Au (∥ b)", "relative_intensity": 51, "raman_active": false, "kinetic_energy": "F 71%, Mg 28%"}, {"frequency_cm-1": 352, "symmetry": "Ag", "relative_intensity": null, "raman_active": true, "kinetic_energy": "F 84%", "motion": "stretches Mn–F"}, {"frequency_cm-1": 367, "symmetry": "Ag", "relative_intensity": null, "raman_active": true, "kinetic_energy": "F 77%, Mg 22%"}, {"frequency_cm-1": 375, "symmetry": "Bu (⊥ b)", "relative_intensity": 19, "raman_active": false, "kinetic_energy": "F 77%, Mn 16%", "motion": "stretches Mn–F"}, {"frequency_cm-1": 381, "symmetry": "Au (∥ b)", "relative_intensity": 71, "raman_active": false, "kinetic_energy": "F 74%, Mn 25%", "motion": "stretches Mn–F"}, {"frequency_cm-1": 385, "symmetry": "Ag", "relative_intensity": null, "raman_active": true, "kinetic_energy": "F 88%", "motion": "stretches Mn–F and Mg–F"}, {"frequency_cm-1": 388, "symmetry": "Bg", "relative_intensity": null, "raman_active": true, "kinetic_energy": "F 80%, Mn 20%", "motion": "stretches Mn–F"}, {"frequency_cm-1": 393, "symmetry": "Au (∥ b)", "relative_intensity": 1, "raman_active": false, "kinetic_energy": "F 92%", "motion": "stretches Mg–F"}, {"frequency_cm-1": 414, "symmetry": "Bg", "relative_intensity": null, "raman_active": true, "kinetic_energy": "F 65%, Mg 35%", "motion": "stretches Mg–F"}, {"frequency_cm-1": 418, "symmetry": "Bu (⊥ b)", "relative_intensity": 39, "raman_active": false, "kinetic_energy": "F 63%, Mg 35%", "motion": "stretches Mg–F"}, {"frequency_cm-1": 428, "symmetry": "Au (∥ b)", "relative_intensity": 95, "raman_active": false, "kinetic_energy": "Mg 56%, F 44%", "motion": "stretches Mg–F"}, {"frequency_cm-1": 432, "symmetry": "Ag", "relative_intensity": null, "raman_active": true, "kinetic_energy": "F 72%", "motion": "stretches Mn–F"}, {"frequency_cm-1": 433, "symmetry": "Bg", "relative_intensity": null, "raman_active": true, "kinetic_energy": "Mg 88%", "motion": "stretches Mg–F"}, {"frequency_cm-1": 434, "symmetry": "Bu (⊥ b)", "relative_intensity": 23, "raman_active": false, "kinetic_energy": "F 80%, Mg 17%", "motion": "stretches Mn–F and Mg–F"}, {"frequency_cm-1": 461, "symmetry": "Bu (⊥ b)", "relative_intensity": 59, "raman_active": false, "kinetic_energy": "F 69%, Mg 31%", "motion": "stretches Mg–F"}, {"frequency_cm-1": 469, "symmetry": "Ag", "relative_intensity": null, "raman_active": true, "kinetic_energy": "F 83%"}, {"frequency_cm-1": 480, "symmetry": "Bg", "relative_intensity": null, "raman_active": true, "kinetic_energy": "F 64%, Mg 36%", "motion": "stretches Mg–F"}, {"frequency_cm-1": 489, "symmetry": "Au (∥ b)", "relative_intensity": 36, "raman_active": false, "kinetic_energy": "F 72%, Mg 28%", "motion": "stretches Mg–F"}, {"frequency_cm-1": 494, "symmetry": "Bu (⊥ b)", "relative_intensity": 61, "raman_active": false, "kinetic_energy": "Mg 50%, F 50%", "motion": "stretches Mg–F"}, {"frequency_cm-1": 501, "symmetry": "Ag", "relative_intensity": null, "raman_active": true, "kinetic_energy": "Mg 56%, F 43%", "motion": "stretches Mg–F"}, {"frequency_cm-1": 502, "symmetry": "Bu (⊥ b)", "relative_intensity": 100, "raman_active": false, "kinetic_energy": "Mg 55%, F 45%", "motion": "stretches Mg–F"}, {"frequency_cm-1": 513, "symmetry": "Ag", "relative_intensity": null, "raman_active": true, "kinetic_energy": "F 66%, Mg 31%", "motion": "stretches Mg–F"}, {"frequency_cm-1": 519, "symmetry": "Ag", "relative_intensity": null, "raman_active": true, "kinetic_energy": "Mg 54%, F 45%", "motion": "stretches Mg–F"}, {"frequency_cm-1": 523, "symmetry": "Bu (⊥ b)", "relative_intensity": 31, "raman_active": false, "kinetic_energy": "F 62%, Mg 37%", "motion": "stretches Mg–F"}]}, "ground_state": {"method": "r²SCAN+U", "program": "dft", "energy_above_hull_meV_per_atom": 0, "magnetic_order": "ferromagnetic", "kind_of_order_is_decided_in_this_method": false}, "notes_on_the_results": {"notes": ["The second strongest line, at 256 cm⁻¹, is 97% as strong as the strongest, so a small error could make them change places.", "The Born charges, as means over directions and each element's atoms, are 2.64 for Ba, 2.02 for Mg, 2.28 for Mn and −1.16 for F. A line's dipole needn't follow from the mean Born charges, since their principal values run from −1.59 to −0.80 for F.", "The polar mode at 15 cm⁻¹ is so soft that a small error in the forces would move it far.", "The lowest vibration at Γ, at 15 cm⁻¹, is too near zero to tell whether the crystal would distort.", "The remaining notes are on the crystal's structure and ground state.", "The magnetic order is undecided, since the lowest states are too close to rank with confidence.", "The gap depends on the order: in r²SCAN+U and on the same k-points, another state, with opposed spins and no net moment, has a gap that is 0.21 eV wider."]}, "run_times": {"this_property": ["r²SCAN+U finite-difference Γ-point phonons with their ground state (30 atoms, 24 k-points, spin-polarised): 23 s on one H100 GPU.", "r²SCAN+U single point with Berry-phase polarisation, 54 runs (30 atoms, 48 k-points, spin-polarised): 37 s to 5.6 min each on 4 vCPUs, summing to 1.8 h.", "HSE06 single point (30 atoms, 9 k-points, spin-polarised): 25 s on 16 vCPUs (AMD EPYC).", "HSE06 DFPT permittivity and Born charges with their ground state (30 atoms, 9 k-points, further k-points of its own for the field's response, spin-polarised): 5.3 min on 32 vCPUs (Intel Xeon).", "Together these used 10 vCPU-hours and 23 s of an H100."]}}